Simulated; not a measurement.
{"formula": "La2Cu15Zn2", "space_group": "R-3m", "property": "Bader charges", "method": {"name": "r²SCAN, with Bader's analysis of the density", "program": "our DFT code", "known_error": "In our tests on over 100 crystals, our DFT code's and VASP's mean charges of an element differed by 0.01 e in the median, and by about 0.3 e at most, in perchlorates, where our DFT code's match a calculation with all the electrons."}, "notes": ["Sites are numbered by element in the order of the structure's list, and are given only where an element's atoms differ by 0.05 e or more.", "A Bader charge is not an oxidation state: in a salt it's usually smaller, and in an alloy it also counts how the atoms share the space.", "Our own script averages the atoms' charges, and gives any maximum of the density on a bond between two like atoms of a non-metal or metalloid to those atoms.", "Electrons between the atoms, as in an electride, count as an atom's unless the density has a maximum there."], "structure": {"cell": {"a": 8.611, "c": 12.644}, "sites": [["La", "6c", 0, 0, 0.3499], ["Cu", "9d", 0.5, 0, 0.5], ["Cu", "18f", 0.2916, 0, 0], ["Cu", "18h", 0.1638, 0.8362, 0.1776], ["Zn", "6c", 0, 0, 0.0993]], "relaxed_in": "r²SCAN", "starting_structure": "a calculated one from the Alexandria database"}, "values": {"mean_charges_e": {"La": 1.5, "Cu": -0.22, "Zn": 0.14}, "charges_of_unlike_sites_e": {"Cu1": -0.19, "Cu2": -0.2, "Cu3": -0.25}, "mean_basin_volumes_Å3": {"La": 20.5, "Cu": 13.5, "Zn": 13.3}}, "ground_state": {"method": "r²SCAN", "program": "our DFT code", "energy_above_hull_meV_per_atom": 32, "magnetic_order": "none"}, "run_times": {"this_property": ["Our DFT code, r²SCAN single point with Bader charges (19 atoms, 400 k-points): 36 s on 16 vCPUs (Intel Xeon)."]}}